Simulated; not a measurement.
{"formula": "Ba2CeYO6", "space_group": "P2_1/c", "property": "electric field gradients and quadrupole couplings", "method": {"name": "r²SCAN", "program": "dft", "known_error": "In our tests on 74 crystals, none a known magnet or with a U, 83 quadrupole couplings lay typically 10% from the measured ones, but small ones can be far off, and in four salts with nearly degenerate d orbitals Fe's Mössbauer splittings were mostly 1.6 to 3 times too large."}, "notes": ["The gradients are for atoms at rest. Vzz is the tensor's principal value of largest size. A coupling is the size of eQVzz/h, for the isotope's tabulated quadrupole moment Q (Stone, IAEA, INDC(NDS)-0833, 2021). A site's number counts its element's sites in the structure's order.", "Spin–orbit coupling is left out, which can move the gradients at and beside Ce. In our tests it moved some heavy elements' by next to nothing, and Bi's in Bi₂Se₃ by over half.", "The gradients are those of the magnetic state, whose order, uneven filling of the orbitals or slight distortion can give a site a gradient or an asymmetry that the structure's symmetry forbids. Where it makes a site's atoms differ, the largest is given. An NQR line leaves out the hyperfine field of that order, which would split it.", "The remaining notes are on the crystal's structure and ground state.", "r²SCAN leaves the 4f electron of trivalent Ce at the Fermi level, which can make an insulator a metal. A partly filled 4f shell has several states in r²SCAN, and a calculation can end in one that is up to 0.1 eV per atom above the lowest.", "Without a U, r²SCAN can turn an insulating oxide or halide with moments into a metal.", "r²SCAN can give a metal moments that are too large, or that the real one lacks, and can choose the wrong order."], "caution": "Some of these results are doubtful; see the notes after them.", "structure": {"cell": {"a": 6.217, "b": 6.186, "c": 10.733, "beta": 125.43}, "sites": [["Ba", "4e", 0.2434, 0.0183, 0.7505], ["Ce", "2a", 0, 0, 0], ["Y", "2d", 0.5, 0, 0.5], ["O", "4e", 0.1859, 0.2297, 0.4589], ["O", "4e", 0.2299, 0.7262, 0.4594], ["O", "4e", 0.3227, 0.014, 0.2484]], "relaxed_in": "r²SCAN", "starting_structure": "a calculated one from the Alexandria database"}, "values": {"sites": {"Ba": {"Vzz_1e21_V_per_m2": -6.75, "asymmetry": 0.12, "isotope": "137Ba", "quadrupole_coupling_size_MHz": 38.5, "highest_NQR_line_MHz": 19.3}, "Ce": {"Vzz_1e21_V_per_m2": null}, "Y": {"Vzz_1e21_V_per_m2": -1.3, "asymmetry": 0.92}, "O1": {"Vzz_1e21_V_per_m2": 1.71, "asymmetry": 0.19, "Vzz_axis": "towards a neighbouring Ce", "isotope": "17O", "quadrupole_coupling_size_MHz": 1.06, "highest_NQR_line_MHz": 0.316}, "O2": {"Vzz_1e21_V_per_m2": 1.59, "asymmetry": 0.26, "Vzz_axis": "towards a neighbouring Ce", "isotope": "17O", "quadrupole_coupling_size_MHz": 0.985, "highest_NQR_line_MHz": 0.292}, "O3": {"Vzz_1e21_V_per_m2": 1.65, "asymmetry": 0.31, "Vzz_axis": "towards a neighbouring Ce", "isotope": "17O", "quadrupole_coupling_size_MHz": 1.02, "highest_NQR_line_MHz": 0.301}}}, "ground_state": {"method": "r²SCAN", "program": "dft", "energy_above_hull_meV_per_atom": 83, "magnetic_order": "ferromagnetic", "kind_of_order_is_decided_in_this_method": false}, "notes_on_the_results": {"notes": ["In 10²¹ V/m², Vzz comes out as −0.76 (asymmetry 0.80) at Ce. That isn't given as a value, since the f shell may be partly filled, and this calculation can't be relied on for which of its orbitals are filled.", "By Löwdin's projections, O1's p orbital along the axis of Vzz holds 1.55 electrons, and the two across it 1.66 each on average; O2's p orbital along the axis of Vzz holds 1.55 electrons, and the two across it 1.66 each on average; O3's p orbital along the axis of Vzz holds 1.55 electrons, and the two across it 1.66 each on average. These counts move charge from anions to cations, so they compare only between sites with like neighbours, and to about 0.03 electron. In our tests an imbalance of under 0.2 electron followed the gradient poorly.", "At Ba and Y, a coarser mesh of k-points may change the gradient by up to a quarter, or by 0.04 × 10²¹ V/m² where it is small.", "Where the asymmetry is near 1, Vzz's sign and axis say little.", "The remaining notes are on the crystal's structure and ground state.", "The magnetic order is undecided, since the lowest states are too close to rank with confidence."]}, "run_times": {"this_property": ["r²SCAN single point with electric field gradients, 2 runs (20 atoms, spin-polarised): 78 s (280 k-points) and 2.7 min (560 k-points) on 16 vCPUs (Intel Xeon).", "r²SCAN single point (20 atoms, 280 k-points, spin-polarised): 2.4 min on 16 vCPUs (Intel Xeon).", "Together these used 1.7 vCPU-hours."]}}